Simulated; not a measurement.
{"formula": "YRu4Sn6", "space_group": "I-42m", "property": "electric field gradients and quadrupole couplings", "method": {"name": "r²SCAN", "program": "dft", "known_error": "In our tests on 74 crystals, 83 quadrupole couplings of various elements lay typically 10% from the measured ones, and within 25% four times in five, though small ones can be far off."}, "notes": ["The gradients are for atoms at rest. Vzz is the tensor's principal value of largest size. A coupling is the size of eQVzz/h, for the isotope's tabulated quadrupole moment Q (Stone, IAEA, INDC(NDS)-0833, 2021). A site's number counts its element's sites in the structure's order.", "Spin–orbit coupling is left out, which can move the gradients at and beside Sn. In our tests it moved some heavy elements' by next to nothing, and Bi's in Bi₂Se₃ by over half."], "caution": "Some of these results are doubtful; see the notes after them.", "values": {"sites": {"Y": {"Vzz_1e21_V_per_m2": 9.47, "asymmetry": 0.0}, "Ru": {"Vzz_1e21_V_per_m2": 5.45, "asymmetry": 0.23, "Vzz_axis": "at 89° to its shortest bond (to Sn)", "isotope": "101Ru", "quadrupole_coupling_size_MHz": 60.6, "highest_NQR_line_MHz": 18.0}, "Sn1": {"Vzz_1e21_V_per_m2": 23.2, "asymmetry": 0.82}, "Sn2": {"Vzz_1e21_V_per_m2": -26.8, "asymmetry": 0.03}}}, "structure": {"cell": {"a": 6.866, "c": 9.802}, "sites": [["Y", "2a", 0, 0, 0], ["Ru", "8i", 0.1743, 0.1743, 0.4227], ["Sn", "4c", 0, 0.5, 0], ["Sn", "8i", 0.1743, 0.1743, 0.7063]], "relaxed_in": "r²SCAN", "starting_structure": "a calculated one from the Materials Project"}, "ground_state": {"method": "r²SCAN", "program": "dft", "energy_above_hull_meV_per_atom": 0, "magnetic_order": "none"}, "notes_on_the_results": {"notes": ["By Löwdin's projections, Ru's d orbitals hold 7.61 electrons, and dxy + dx²−y² − (dxz + dyz)/2 − dz² is −0.06, with z along the axis of Vzz. These counts move charge from anions to cations, so they compare only between sites with like neighbours, and to about 0.03 electron. A positive imbalance makes Vzz more positive, but uneven p orbitals, which aren't counted, often outweigh it.", "At Y, Sn1 and Sn2, a coarser mesh of k-points may change the gradient by up to a quarter, or by 0.04 × 10²¹ V/m² where it is small.", "Where the asymmetry is near 1, Vzz's sign and axis say little."]}, "run_times": {"this_property": ["r²SCAN single point with electric field gradients (11 atoms, 800 k-points): 13 s on 16 vCPUs (AMD EPYC).", "r²SCAN single point with electric field gradients (11 atoms, 7×7×7 k-mesh): 24 s on 4 vCPUs (AMD EPYC).", "r²SCAN single point (11 atoms, 7×7×7 k-mesh): 36 s on 4 vCPUs (AMD EPYC).", "Together these used 7.5 vCPU-minutes."]}}